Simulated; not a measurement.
{"formula": "SrCa2InO", "space_group": "P4/mmm", "property": "plasma frequency and Fermi velocity", "method": {"name": "r²SCAN+rVV10", "program": "The DFT code and BoltzTraP2 26.3.1", "known_error": "In our tests on 28 metals, its plasma frequencies missed the measured ones by 13% in the median and were mostly too high, most of all in the magnets Fe and FeSn, at 1.7 and 2.6 times the measured."}, "notes": ["BoltzTraP2 interpolated the bands from 228 irreducible k-points. The sums over the Fermi surface are at 300 K, without spin–orbit coupling. The plasma frequency is Drude's, unscreened. All electrons are taken to have one mean free path λ, which isn't calculated. Correlations that make electrons heavier are left out.", "These are the figures of the magnetic order that is given, and can change much with that order."], "caution": "The crystal's structure or ground state is in some doubt; see the notes after the results.", "values": {"plasma_frequency_eV": 3.21, "rms_fermi_velocity_1e5_m_per_s": 4.3, "resistivity_times_mean_free_path_1e-16_ohm_m2": 23.6, "lowest_plasma_frequency_eV": 1.8, "highest_plasma_frequency_eV": 3.72, "resistivity_times_mean_free_path_along_best_axis_1e-16_ohm_m2": 17.1, "resistivity_times_mean_free_path_along_worst_axis_1e-16_ohm_m2": 98.9}, "structure": {"cell": {"a": 4.834, "c": 5.219}, "sites": [["Sr", "1a", 0, 0, 0], ["Ca", "2e", 0, 0.5, 0.5], ["In", "1c", 0.5, 0.5, 0], ["O", "1b", 0, 0, 0.5]], "relaxed_in": "r²SCAN+rVV10", "starting_structure": "a calculated one from the Alexandria database"}, "ground_state": {"method": "r²SCAN+rVV10", "program": "dft", "energy_above_hull_meV_per_atom": 36, "magnetic_order": "antiferromagnetic", "kind_of_order_is_decided_in_this_method": false}, "notes_on_the_results": {"notes": ["The plasma frequency is 3.72 eV in the ab plane and 1.80 along c, with a root mean square of 3.21. On their own k-mesh, these sums have 0.52 states per eV and atom at the Fermi level.", "The resistivity times λ is 17.1 × 10⁻¹⁶ Ω m² in the ab plane and 98.9 along c, with a harmonic mean of 23.6.", "The remaining notes are on the crystal's structure and ground state.", "The magnetic order is undecided, since the lowest states are too close to rank with confidence. Only some starts reach its moments, and DFT often gives such a metal moments that the real one lacks, so this one's may not be real."]}, "run_times": {"this_property": ["r²SCAN+rVV10 single point with band energies, 5 runs (10 atoms, 384 k-points, spin-polarised): from 14 s (bands at 40 k-points) to 27 s (bands at 320 k-points) on 16 vCPUs (AMD EPYC), summing to 97 s.", "BoltzTraP2, band interpolation and Boltzmann transport, 3 runs (10 atoms, 10 bands): from 7 s (40 irreducible k-points) to 9 s (228 irreducible k-points) on 4 vCPUs (AMD EPYC), summing to 24 s.", "Together these used 27 vCPU-minutes."]}}